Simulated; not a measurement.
{"formula": "MnTiO3", "space_group": "R3c", "property": "lattice thermal conductivity", "of": {"temperature_K": 600}, "method": {"name": "the phonons' Boltzmann equation with three-phonon, four-phonon and isotope scattering but none by spins, and wave-like tunnelling between branches, on forces from r²SCAN+U", "program": "The DFT code, phono3py 4.13 and FourPhonon 1.3, with our own scripts for the force constants", "known_error": "In our test of r²SCAN near 300 K on 7 crystals with such strongly damped phonons, it was typically a factor of 1.4 from the measured value, and mostly too low. None of those was a metal or a magnet, or held hydrogen."}, "notes": ["The conductivity is a mean over directions, for the perfect lattice as it is at 0 K, whether or not that survives to this temperature.", "The force constants were fitted to the forces in 142 randomly displaced supercells, with Born charges found by perturbation theory with PBEsol+U, on the crystal as relaxed in that, with a U of 3.9 eV on Mn.", "The forces are those of the antiferromagnetic state that was calculated, at 0 K. Heat that the spins carry is left out, and so is their scattering of phonons. That scattering would lower the lattice's part, above all where the spins are disordered. In our test at 300 K, MnF₂, MnO and MnTe, and NiO and Fe₂O₃ with a U, came out at 0.7 to 1.4 times their measured conductivities, but Cr₂O₃ at 3.4 times.", "The strongest bonds set the cubic forces' share, which says little of a loosely held atom.", "The carriers' medians are weighted by the heat that each mode carries, and that of the free path needn't be the product of the other two. These medians follow whichever modes still carry the heat, so more scattering can raise them.", "Branches are counted from the lowest at each wavevector.", "The phonons' mesh has 1,089 wavevectors, and a listed mode's share of the heat is that of all its equivalent wavevectors together. The modes nearest Γ also stand for the longer waves that the mesh misses, so their shares, and those of the lowest frequencies, depend on the mesh.", "Tunnelling between branches is in the conductivity, and is left out of the shares of the heat and of the medians.", "The heat capacity and the diffusivity too are the vibrations' alone.", "Wavevectors q are in the reciprocal axes of the conventional cell.", "The remaining notes are on the crystal's structure and ground state.", "The measured crystal that matches it was made under high pressure, and may be only metastable at normal pressure.", "A real form can lie above another if it is made at high pressure or temperature. DFT can also misrank two forms, as r²SCAN puts rutile above anatase, and hcp Co above bcc.", "In our tests on oxides of divalent Mn or Ni, the gap in r²SCAN with a U was mostly too narrow, by up to 1.8 eV.", "r²SCAN+U can choose the wrong magnetic order, or give one to a crystal that really has none."], "caution": "Some of these results are doubtful; see the notes after them.", "values": {"conductivity_W_per_m_K": 3.9, "conductivity_by_axis_W_per_m_K": {"a": 4.0, "b": 4.0, "c": 3.8}, "isotopically_pure_conductivity_W_per_m_K": 3.9, "conductivity_in_100_nm_grains_W_per_m_K": 3.2, "conductivity_by_axis_within_one_100_nm_grain_W_per_m_K": {"a": 3.3, "b": 3.3, "c": 3.1}, "frequency_below_which_heat_is_carried_in_100_nm_grains_cm-1": {"50%": 98, "90%": 303}, "percent_of_heat_by_the_lowest_three_branches_in_100_nm_grains": 71, "lattice_thermal_diffusivity_mm2_per_s": 1.1, "isochoric_heat_capacity_MJ_per_m3_K": 3.59, "heat_carriers": {"median_free_path_nm": 16, "median_speed_km_per_s": 3.9, "median_lifetime_ps": 3.1, "percent_of_heat_capacity_that_carries_half_the_heat": 0.54}, "frequency_below_which_heat_is_carried_cm-1": {"50%": 81, "90%": 262}, "percent_of_heat_by_frequency_cm-1": {"0 to 50": 19, "50 to 100": 42, "100 to 150": 19, "150 to 200": 5, "200 to 250": 5, "250 to 300": 3, "300 to 350": 2, "350 to 400": 2, "over 400": 4}, "percent_of_heat_by_branch": {"1": 20, "2": 29, "3": 28, "4": 3, "5": 2, "6": 2, "7 to 30": 16}, "modes_that_carry_the_most_heat": [{"branch": 3, "at": "q = (1/11, 0, 0)", "equivalent_wavevectors": 6, "frequency_cm-1": 55, "speed_km_per_s": 8.1, "lifetime_ps": 12, "percent_of_heat": 8.7}, {"branch": 2, "at": "q = (1/11, 0, 1/3)", "equivalent_wavevectors": 6, "frequency_cm-1": 44, "speed_km_per_s": 4.1, "lifetime_ps": 22, "percent_of_heat": 4.2}, {"branch": 3, "at": "q = (0, 0, 1/3)", "equivalent_wavevectors": 2, "frequency_cm-1": 59, "speed_km_per_s": 7.2, "lifetime_ps": 16, "percent_of_heat": 4.2}, {"branch": 1, "at": "q = (1/11, 0, 0)", "equivalent_wavevectors": 6, "frequency_cm-1": 28, "speed_km_per_s": 4.2, "lifetime_ps": 18, "percent_of_heat": 3.6}, {"branch": 2, "at": "q = (1/11, 0, 0)", "equivalent_wavevectors": 6, "frequency_cm-1": 29, "speed_km_per_s": 4.2, "lifetime_ps": 15, "percent_of_heat": 2.9}, {"branch": 1, "at": "q = (0, 1/11, 1/3)", "equivalent_wavevectors": 6, "frequency_cm-1": 42, "speed_km_per_s": 4.0, "lifetime_ps": 15, "percent_of_heat": 2.8}, {"branch": 3, "at": "q = (1/11, 0, 1/3)", "equivalent_wavevectors": 6, "frequency_cm-1": 81, "speed_km_per_s": 7.5, "lifetime_ps": 4.2, "percent_of_heat": 2.7}, {"branch": 3, "at": "q = (0, 1/11, 1/3)", "equivalent_wavevectors": 6, "frequency_cm-1": 79, "speed_km_per_s": 7.2, "lifetime_ps": 3.8, "percent_of_heat": 2.3}], "heat_capacity_weighted_anharmonic_linewidth_percent_of_frequency": 5.2, "cubic_forces_at_classical_thermal_displacements_percent_of_harmonic": 21, "four_phonon_percent_of_heat_carrying_phonons_scattering": 10, "tunnelling_percent_of_conductivity": 21}, "structure": {"cell": {"a": 5.203, "c": 13.777}, "sites": [["Mn", "6a", 0, 0, 0], ["Ti", "6a", 0, 0, 0.2219], ["O", "18b", 0.0568, 0.342, 0.2851]], "relaxed_in": "r²SCAN+U (U = 1.7 eV on Mn and 1.4 eV on Ti)", "starting_structure": "a measured one from the Crystallography Open Database"}, "ground_state": {"method": "r²SCAN+U", "program": "dft", "energy_above_hull_meV_per_atom": 37, "magnetic_order": "antiferromagnetic"}, "notes_on_the_results": {"notes": ["The conductivity would be 9% higher without four-phonon scattering, and unchanged in the relaxation-time approximation.", "Our own correction for the longest sound waves, which phono3py's mesh samples poorly, gives 12% of the conductivity.", "The grains' walls are taken to scatter every phonon. The conductivity in grains includes 0.83 W/(m K) of tunnelling, which was calculated again with the walls' scattering added to the modes' widths. The values by axis within one grain include tunnelling.", "Tunnelling isn't calculated again for the mean values without four-phonon scattering and with one isotope of each element, but is held at 0.83 W/(m K).", "By the fitted force constants, the lowest optical mode at Γ is 159 cm⁻¹, moving the atoms mostly along c, with 92% of its kinetic energy on Mn; and the lowest mode of the waves that double the cell, at q = (0, 1/2, 1), is 116 cm⁻¹, with 63% of its kinetic energy on Mn, 20% on Ti and 18% on O. A mode can be low because its atoms are heavy, so these shares needn't show which atom is held most loosely.", "At 600 K its phonons are strongly damped. Heat then also shifts their frequencies, which is left out, and can change the value by a third or more.", "A separate calculation of its harmonic spectrum, by frozen waves, found no imaginary mode at its own wavevectors.", "The remaining notes are on the crystal's structure and ground state.", "The crystal lies 37 meV per atom above another structure of this formula, a measured one (COD 9007384) in space group R-3."]}, "run_times": {"this_property": ["Drawing of randomly displaced supercells: 2 s on 4 vCPUs (AMD EPYC).", "r²SCAN+U single point, 143 runs (spin-polarised): from 8 s (30 atoms, 9 k-points) to 2.6 min (50 atoms, 2×2×2 k-mesh) on 4 vCPUs, summing to 85 min.", "r²SCAN+U single point, 3 runs (spin-polarised): from 12 s (50 atoms, 2×2×2 k-mesh) to 24 s (40 atoms, 12 k-points) on 16 vCPUs, summing to 48 s.", "PBEsol+U single point, 2 runs (10 atoms, spin-polarised): 15 s (108 k-points) and 15 s (7×7×7 k-mesh) on 4 vCPUs.", "PBEsol+U relaxation (10 atoms, 108 k-points, spin-polarised, 6 steps): 11 s on 4 vCPUs (Intel Xeon 6975P-C).", "PBEsol+U single point with band energies, 3 runs (10 atoms, 7×7×7 k-mesh, spin-polarised): from 17 s (bands at 92 k-points) to 27 s (bands at 37 k-points) on 4 vCPUs (Intel Xeon), summing to 69 s.", "PBEsol+U DFPT permittivity and Born charges with their ground state (10 atoms, 162 k-points, 648-point k-mesh for the field's response in a reduced basis, 2,592-point k-mesh for the sum of the electric susceptibility, spin-polarised): 2.6 min on 16 vCPUs (AMD EPYC).", "phono3py and FourPhonon, phonon Boltzmann transport with three-phonon scattering and randomly sampled four-phonon processes, after a fit of force constants to given forces (10 atoms, 1,089 three-phonon q-points): 3.8 min on 16 vCPUs (AMD EPYC).", "Together these used 7.7 vCPU-hours."]}}